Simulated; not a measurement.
{"formula": "RaN2", "space_group": "C2/c", "property": "band gap", "method": {"name": "HSE06, without phonons or spin–orbit coupling", "program": "dft", "known_error": "In our tests HSE06 left no gap in two magnets that are measured to have one of about 1 eV or more."}, "notes": ["The calculation keeps the crystal's symmetry, so it could miss a gap that needs orbitals or charges to order, or atoms to pair.", "The remaining notes are on the crystal's structure and ground state.", "Nearly all the compounds of Ra from which the hull is built are copies of like elements' compounds, so a missing competing phase is likelier than usual."], "caution": "The crystal's structure or ground state is in some doubt; see the notes after the results.", "values": {"band_gap_eV": 0.0, "sizes_of_the_largest_moments_within_atomic_spheres_μB": {"N": 0.26}}, "structure": {"cell": {"a": 7.377, "b": 4.533, "c": 7.558, "beta": 105.34}, "sites": [["Ra", "4e", 0, 0.1993, 0.25], ["N", "8f", 0.204, 0.3526, 0.9563]], "relaxed_in": "r²SCAN", "starting_structure": "a guess, made by putting other elements into another crystal's structure, with its cell estimated from like compounds, by learned potentials and a fit to DFT's volumes"}, "ground_state": {"method": "r²SCAN", "program": "dft", "energy_above_hull_meV_per_atom": 0, "band_gap_eV": 0.0, "band_gap_with_spin_orbit_eV": 0.0, "magnetic_order": "antiferromagnetic"}, "notes_on_the_results": {"notes": ["The remaining notes are on the crystal's structure and ground state.", "Only some starts reach its moments, and DFT often gives such a metal moments that the real one lacks, so this one's may not be real.", "In its magnetic order, a distortion strains the crystal by up to 0.5%, which is averaged out in the structure that is given."]}, "run_times": {"this_property": ["HSE06 single point with band energies (12 atoms, 72 k-points, bands at 9 k-points, spin-polarised): 63 s on 32 vCPUs (Intel Xeon)."]}}